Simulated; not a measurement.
{"formula": "Fe7GaN2", "space_group": "Fm-3m", "property": "magnetic ground state among collinear orders", "method": {"name": "r²SCAN", "program": "dft", "known_error": "On metals of V to Ni other than oxides and halides in our tests, it told rightly whether a magnet has a net moment or is an antiferromagnet in 82 of 96, made strong magnets' net moments 14% too large on average, and gave moments to 13 of 22 that have no magnetic order. Its competing phases and elements may have used any of our builds. Put on one zero, their energies agreed within 0.13 meV per atom in nine of ten, but about one magnetic run in fifty ended in another state."}, "notes": ["The moments are spins alone, and a site's is that within a sphere whose radius is about 0.4 of its atom's shortest bond.", "A label such as Fe1 counts that element's sites, in the structure's order.", "Moments that are too large can reverse the polarisation's sign, as they do in iron.", "In our tests r²SCAN made most magnetic metals' net moments too large, a few by over half. A weak moment can be several times too large, and even a large one may not be real."], "caution": "Some of these results are doubtful; see the notes after them.", "values": {"magnetic_order": "ferromagnetic", "kind_of_order_is_decided_in_this_method": true, "net_moment_μB_per_formula_unit": 17.5, "magnetisation_T": 1.86, "site_moments_μB": {"Fe1": 3.18, "Fe2": 2.32, "Ga": -0.14, "N": 0.06}, "spin_polarisation_at_fermi_level_percent": -73, "list_of_orders": [{"order": "parallel spins", "energy_meV_per_magnetic_atom": 0}, {"order": "spins opposed in 1/3 of the Fe1–Fe2 pairs at 2.68 Å and none of the bridged Fe2–Fe2 pairs at 3.80 Å", "energy_meV_per_magnetic_atom": 61}, {"order": "spins opposed in 1/4 of the Fe1–Fe2 pairs at 2.68 Å and half of the bridged Fe2–Fe2 pairs at 3.80 Å", "energy_meV_per_magnetic_atom": 78}, {"order": "spins opposed in half of the Fe1–Fe2 pairs at 2.68 Å and all of the bridged Fe2–Fe2 pairs at 3.80 Å", "energy_meV_per_magnetic_atom": 98}]}, "structure": {"cell": {"a": 7.591}, "sites": [["Fe", "4a", 0, 0, 0], ["Fe", "24d", 0, 0.25, 0.25], ["Ga", "4b", 0.5, 0.5, 0.5], ["N", "8c", 0.25, 0.25, 0.25]], "relaxed_in": "r²SCAN", "starting_structure": "a calculated one from the Materials Project"}, "ground_state": {"method": "r²SCAN", "program": "dft", "energy_above_hull_meV_per_atom": 123}, "notes_on_the_results": {"notes": ["By their coarse meshes of k-points, the list's energies can be several meV off.", "The polarisation is averaged over about 0.1 eV, and is negative since it favours the minority spin.", "The pairs that N bridges at over 140° are Fe–N–Fe at 3.80 Å (180°).", "This is the lowest state found from 15 collinear starts. The list's distances and energies, per Fe, are from rougher runs with fewer k-points, on the structure relaxed from parallel spins. With the two compared states relaxed and with the full k-points, the best other state (spins opposed in 1/3 of the Fe1–Fe2 pairs at 2.68 Å and 1/3 of bridged Fe2–Fe2 at 3.80 Å) lies 24 meV per Fe higher. The list leaves out further states, from +105 up.", "The best other state, which lay at +105 meV per Fe in the rougher runs, has relaxed into a structure that differs from the ground state's by a strain of up to 0.9% and shifts of up to 0.24 Å. A start with parallel spins that is relaxed from there reaches no clearly lower form."]}}